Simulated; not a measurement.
{"formula": "TiN", "space_group": "Fm-3m", "property": "relaxed structure and ground state", "method": {"name": "MS2", "program": "VASP 6.6.1", "in_general": "The crystal is relaxed with density functional theory in VASP, a plane-wave PAW code, using MS2, a meta-GGA functional, with spin. DFT starts from a learned potential's guess (PET-MAD or PET-OMat) where that lies near the starting structure, and from the starting structure too where the guess goes far. A few collinear magnetic orders are tried wherever a moment survives, and the relaxation keeps the starting symmetry unless such an order lowers it. All this is at 0 K, for perfectly ordered crystals, without zero-point energy, spin–orbit coupling, a Hubbard U or long-range dispersion forces. VASP gives the energies, forces and stresses, and our own optimiser moves the atoms and the cell, with the stress corrected for the finite cutoff. In our tests, runs on one structure settled in states up to 0.17 eV per atom apart, and volumes were up to 8% too small."}, "structure": {"cell": {"a": 4.224}, "sites": [["Ti", "4a", 0, 0, 0], ["N", "4b", 0.5, 0.5, 0.5]], "relaxed_in": "MS2", "starting_structure": "a measured one from the Crystallography Open Database", "before_relaxation": {"space_group": "Fm-3m", "cell": {"a": 4.238}, "sites": [["Ti", "4a", 0, 0, 0], ["N", "4b", 0.5, 0.5, 0.5]]}}, "values": {"volume_Å3_per_atom": 9.42, "density_g_per_cm3": 5.45, "formation_energy_eV_per_atom": -1.848, "band_gap_eV": 0.0, "magnetic_order": "none"}, "measured": ["Measured at an unlisted temperature: a = 4.238 Å (Acta Chemica Scandinavica, 1954; COD 1100036). The relaxed volume is 1.0% smaller."], "notes_on_the_results": {"notes": ["Relaxed TiN: space group Fm-3m, 2 atoms in the primitive cell, 9.42 Å³ per atom, 5.45 g/cm³", "Neighbours: Ti has 6 N at 2.11 Å and 12 Ti at 2.99 Å [TiN₆ octahedron]. N has 6 Ti at 2.11 Å.", "Formation energy: −1.848 eV per atom, from hcp Ti (space group P6_3/mmc) and N₂ molecules.", "Magnetism: no moments. No lower state came from starting with parallel spins.", "Band gap (MS2): none, so it is a metal. The density of states at the Fermi level, averaged over about 0.1 eV, is 0.40 per eV per atom."]}, "run_times": {"this_calculation": ["VASP, MS2 single point, 3 runs (2 atoms, light settings): from 13 s (6×6×6 k-mesh, spin-polarised) to 26 s (13×13×13 k-mesh, spin-polarised) on 4 vCPUs (AMD EPYC), summing to 53 s.", "The learned potential PET-OMat, finite-difference Hessian to precondition DFT's relaxation, 2 runs (2 atoms): 7 to 8 s each on 4 vCPUs (Intel Xeon).", "VASP, MS2 relaxation, 2 runs (2 atoms, 3 steps): 37 s (13×13×13 k-mesh) and 77 s (18×18×18 k-mesh) on 4 vCPUs (AMD EPYC).", "VASP, MS2 single point with band energies (2 atoms, 13×13×13 k-mesh, bands at 182 k-points): 38 s on 4 vCPUs (AMD EPYC).", "Together these used 15 vCPU-minutes."]}}